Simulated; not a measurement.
{"formula": "Sr3MnTiO7", "space_group": "I4mm", "property": "orbital make-up of the electronic states", "method": {"name": "r²SCAN+U (U = 1.7 eV on Mn and 1.4 eV on Ti), with Löwdin's projections of the states", "program": "our DFT code", "known_error": "In our tests on eleven compounds of Cr to Ni, VASP's U, which acts on other orbitals than our DFT code's, gave the d states 1 to 9 points more of the valence edge, in one made the lowest empty state another band's, and moved the d states' centre up by up to 0.4 eV and the anion's p down by up to 0.6 in the five where those were compared, while another choice of orbitals often changes a share by 10 to 60% of itself."}, "notes": ["Our DFT code projects the states on free atoms' orbitals, made orthogonal by Löwdin's method, and our own script averages over energy, so counts and shares are approximate.", "A shell's centre is the mean energy of the middle 80% of its filled states, over all its element's atoms, and its marks are the means around their 10% and 90% points. Its count includes its share of the bonds, so a formally empty shell has one too.", "What a shell has below the lowest energy that is counted, as in the 2s bands of N, O and F, is left out, so its count can be short.", "Energies are from the valence-band top, and states are counted down to −12 eV. A shell may have gaps between its marks, so its centre is a mean and needn't be a level. Weight in a distant band can pull a mark far out, and the centre too.", "The U lowers the filled states of the shell that it acts on and raises the empty ones, so these figures depend on its size.", "The shares of the highest filled and the lowest empty state are means over any states that are degenerate with them. Those within 0.3 eV can differ, since a flatter band nearby can outweigh that state.", "The rest of the states lies in shells that aren't named, such as most elements' outer s, or in no orbital, as between the atoms. Most metals' empty p shells aren't projected on, so their neighbours' counts and shares take in part of that weight.", "The empty d shell of Sr is projected on for the shares, and not for the counts.", "The d shell of Sr is wide enough to take in part of the neighbours' states, so its weight in the filled states can be too high.", "The remaining notes are on the crystal's structure and ground state.", "In our tests on oxides, the gap in r²SCAN with a U missed measured ones by 0.5 eV on average, and was about as often too wide as too narrow.", "r²SCAN+U can choose the wrong magnetic order, or give one to a crystal that really has none."], "values": {"filled_shells": {"Mn 3d": {"electrons_per_atom": 4.8, "centre_eV": -4.06, "lower_mark_eV": -5.2, "upper_mark_eV": -1.1}, "Ti 3d": {"electrons_per_atom": 1.9, "centre_eV": -3.24, "lower_mark_eV": -4.4, "upper_mark_eV": -1.6}, "O 2p": {"electrons_per_atom": 5.1, "centre_eV": -2.05, "lower_mark_eV": -4.3, "upper_mark_eV": -0.5}}, "shares_within_0.3_eV_of_the_valence_band_top_percent": {"O 2p": 96, "Sr 4d": 2, "the rest": 1}, "shares_within_0.3_eV_of_the_conduction_band_bottom_percent": {"Mn 3d": 79, "O 2p": 13, "Sr 4d": 1, "the rest": 8}, "shares_of_the_highest_filled_state_percent": {"O 2p": 98, "Sr 4d": 1, "the rest": 1}, "shares_of_the_lowest_empty_state_percent": {"Mn 3d": 85, "O 2p": 6, "Sr 4d": 1, "the rest": 8}}, "structure": {"cell": {"a": 3.854, "c": 20.213}, "sites": [["Sr", "2a", 0, 0, 0], ["Sr", "2a", 0, 0, 0.1797], ["Sr", "2a", 0, 0, 0.3682], ["Mn", "2a", 0, 0, 0.5853], ["Ti", "2a", 0, 0, 0.7792], ["O", "2a", 0, 0, 0.4912], ["O", "2a", 0, 0, 0.6799], ["O", "2a", 0, 0, 0.8763], ["O", "4b", 0, 0.5, 0.0865], ["O", "4b", 0, 0.5, 0.2782]], "relaxed_in": "r²SCAN+U (U = 1.7 eV on Mn and 1.4 eV on Ti)", "starting_structure": "a calculated one, made by putting other elements into a structure from the Materials Project or the Crystallography Open Database and relaxing it with the learned potential PET-OMat"}, "ground_state": {"method": "r²SCAN+U", "program": "our DFT code", "energy_above_hull_meV_per_atom": 11, "magnetic_order": "antiferromagnetic"}, "run_times": {"this_property": ["Our DFT code, r²SCAN+U single point with density of states, 2 runs (24 atoms, 6×6×6 k-mesh, 1,210-point k-mesh for the density of states, spin-polarised): 4.1 to 5.0 min each on 16 vCPUs (AMD EPYC).", "Of these, the runs added for the analysis of the shells (methods run: r²SCAN+U) used 81 vCPU-minutes.", "Of these, the runs added for the analysis of the band edges (methods run: r²SCAN+U) used 66 vCPU-minutes.", "A calculation may also rest on runs that weren't added for it."]}}